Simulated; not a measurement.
{"formula": "MgCr2O(PO4)2", "space_group": "Pnma", "property": "refractive index and optical absorption", "method": {"name": "r²SCAN+U by independent particles, moved to HSE06's gap, without excitons, local fields, phonons or spin–orbit coupling", "program": "dft", "known_error": "We have no test on magnets, and in our tests on 54 other crystals with direct gaps over 1.2 eV, it missed the refractive index measured below the gap by 3% on average."}, "notes": ["In a magnet one shift for all transitions is crude, and those within an ion's own shell, which colour many such crystals, are missing.", "The onsets share the error of HSE06's gap. In our tests on 44 magnetic insulators of 3d metals, HSE06 missed the measured gap, mostly an edge of absorption, by 0.7 eV on average, and was usually too wide.", "The remaining notes are on the crystal's structure and ground state.", "In our tests on oxides, the gap in r²SCAN with a U missed measured ones by 0.5 eV on average, and was about as often too wide as too narrow.", "r²SCAN+U can choose the wrong magnetic order, or give one to a crystal that really has none."], "caution": "The crystal's structure or ground state is in some doubt; see the notes after the results.", "values": {"refractive_index_at_long_wavelengths": 1.78, "electronic_permittivity": 3.16, "refractive_index_at_589_nm": 1.81, "refractive_index_at_589_nm_by_polarisation": {"along a": 1.82, "along b": 1.82, "along c": 1.77}, "birefringence_at_long_wavelengths": 0.053, "birefringence_at_589_nm": 0.054, "abbe_number": 41, "onset_of_direct_absorption_at_1_per_μm_eV": 4.44, "onset_above_band_gap_eV": 0.46, "onset_of_direct_absorption_at_10_per_μm_eV": 4.85, "direct_absorption_at_589_nm_per_μm": 0, "efficiency_of_an_ideal_solar_cell_0.5_μm_thick_by_direct_absorption_percent": 0.0}, "structure": {"cell": {"a": 13.967, "b": 6.223, "c": 7.086}, "sites": [["Mg", "4c", 0.2216, 0.25, 0.0833], ["Cr", "4a", 0, 0, 0], ["Cr", "4c", 0.1241, 0.25, 0.6415], ["P", "4c", 0.3087, 0.25, 0.6112], ["P", "4c", 0.4257, 0.25, 0.1309], ["O", "4c", 0.0021, 0.25, 0.5153], ["O", "4c", 0.056, 0.25, 0.8723], ["O", "4c", 0.2364, 0.25, 0.4469], ["O", "4c", 0.2456, 0.25, 0.7916], ["O", "4c", 0.4733, 0.25, 0.3297], ["O", "8d", 0.1321, 0.5396, 0.1105], ["O", "8d", 0.1444, 0.5611, 0.6201]], "relaxed_in": "r²SCAN+U (U = 1 eV on Cr)", "starting_structure": "a calculated one from the Materials Project"}, "ground_state": {"method": "r²SCAN+U", "program": "dft", "energy_above_hull_meV_per_atom": 40, "magnetic_order": "ferromagnetic", "kind_of_order_is_decided_in_this_method": false}, "notes_on_the_results": {"notes": ["Every transition is moved up by 1.64 eV, which makes the least direct gap 3.98 eV, as in HSE06. That is also its band gap.", "The transition across r²SCAN+U's least direct gap, at Γ, is forbidden or nearly so: its Kane energy 2|p|²/m is under 0.01 eV. The first transition at that point whose mean Kane energy is 1 eV or more lies 2.82 eV higher.", "Direct absorption that is under 1 per μm, but can still matter in a thick piece, begins at the least direct gap of 3.98 eV.", "Some polarisation reaches 1 per μm at 4.17 eV, and at 4.71 eV all of them do, a spread of 0.55 eV. By axis, it is first reached at 4.58 eV along a, 4.17 eV along b and 4.71 eV along c.", "Up to 11 eV, the mean ε₂, smoothed by 0.1 eV, has peaks of 0.56 at 4.9 eV, 0.95 at 5.6 eV and 2.9 at 8.0 eV.", "The remaining notes are on the crystal's structure and ground state.", "The magnetic order is undecided, since the lowest states are too close to rank with confidence."]}, "run_times": {"this_property": ["HSE06 single point with band energies (56 atoms, 18 k-points, bands at 6 k-points, spin-polarised): 84 s on 32 vCPUs (AMD EPYC).", "r²SCAN+U single point with independent-particle optics (56 atoms, 64 k-points, 400 bands, k·p interpolation between the k-points, spin-polarised): 3.5 min on 16 vCPUs (AMD EPYC).", "r²SCAN+U single point with independent-particle optics (56 atoms, 64 k-points, 1 k-point for the optics, 114 empty bands, spin-polarised): 2.5 min on 16 vCPUs (AMD EPYC).", "Together these used 2.4 vCPU-hours."]}}